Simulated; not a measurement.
{"formula": "Ag2ZnSnS4", "space_group": "I-4", "property": "point defect", "of": {"defect": "Zn on Sn's site"}, "method": {"name": "DD-RSH-CAM supercell at one k-point, with the atoms held where r²SCAN left them after a search in PBEsol, and corrected for its size", "program": "VASP 6.6.1, with our DFT code for the band gap and the permittivities, and pydefect 0.10.1 for the correction"}, "notes": ["Charges from +4 to −2 were calculated, in a supercell of 48 atoms whose images lie 10.7 Å apart. There, at one mean-value k-point, away from Γ, VASP relaxed 23 defect structures with PBEsol, and then, with r²SCAN, the best at each charge that the defect held. A relaxation stops, often at its first step in the second functional, once it is predicted to gain under 4 meV more in the first or 8 meV in the second, and that gain is counted. One that runs out of steps may have up to 50 meV left. The size correction (after Kumagai and Oba) uses a static permittivity of 9.5 to 9.9 by axis.", "This Zn has no valence electron left to give once the defect's charge is −2, so at 0 the further holes are on the host's atoms. Only the nearest neighbours are listed, so longer bonds may be left out.", "The remaining notes are on the crystal's structure and ground state.", "r²SCAN puts Cu's and Ag's filled d levels too high, so such a compound's gap is typically 0.6 to 1.1 eV too narrow, and can close."], "caution": "Some of these results are doubtful; see the notes after them.", "values": {"host_band_gap_eV": 2.12, "stable_charges": null, "transition_levels": [{"charges": "+1/0", "above_valence_band_eV": null, "below_conduction_band_eV": null}, {"charges": "0/-2", "above_valence_band_eV": null, "below_conduction_band_eV": null}]}, "structure": {"cell": {"a": 5.818, "c": 10.861}, "sites": [["Ag", "2a", 0, 0, 0], ["Ag", "2c", 0, 0.5, 0.25], ["Zn", "2b", 0, 0, 0.5], ["Sn", "2d", 0, 0.5, 0.75], ["S", "8g", 0.2238, 0.2448, 0.6213]], "relaxed_in": "r²SCAN", "starting_structure": "a calculated one from the Alexandria database"}, "ground_state": {"method": "r²SCAN", "program": "our DFT code", "energy_above_hull_meV_per_atom": 0, "magnetic_order": "none"}, "notes_on_the_results": {"notes": ["VASP then ran DD-RSH-CAM on five of the defect's structures and on the perfect cell, with the atoms held. Those are the states that were stable in r²SCAN or might become so, and the hybrid hasn't tested any other charge. The valence-band top is the perfect cell's highest level, moved by r²SCAN's step from its k-point to the true top, and the gap of 2.1 eV is DD-RSH-CAM's by our DFT code. These values leave out spin–orbit coupling, which hardly changes the ground state's gap. DD-RSH-CAM's share of exact exchange falls from 100% at short range to 15% at long range, which is the inverse of the crystal's electronic permittivity, and is half way between at 0.4 Å.", "The study in r²SCAN has these doubts. The closed shell at a charge of 0 came out unstable beside a stable open one, from whose structure it wasn't started. So a lower form or spin of it may have been missed, and its energy and levels aren't settled. That charge may be the lowest in mid-gap, so the energy there isn't settled. The hybrid ran only on its structures, so a level beside a charge of 0 isn't settled here either.", "As the Fermi level rises through the gap, the defect's charge seems to go from +1 to 0, then −2. (+1/0) isn't settled, and came out 0.27 eV above the valence-band top and 1.85 eV below the conduction-band bottom. (0/−2) isn't settled, and came out 1.00 eV above the valence-band top and 1.13 eV below the conduction-band bottom. It takes more than one electron at once, but there the charge −1 lies 0.04 eV higher, so near that a negative U isn't shown.", "Counting from the valence-band top, the study from r²SCAN's energies, in HSE06's gap of 1.6 eV, has (+1/−1) at 0.22 eV; (−1/−2) at 1.02 eV. That puts (+1/−1) 1.42 eV and (−1/−2) 0.62 eV below HSE06's conduction-band bottom. Not all of that study's levels are settled.", "At a charge of −2, it has 4 S at 2.33 Å, where Sn had 4 S at 2.42 Å. At a charge of 0, it has 4 S at 2.22 to 2.49 Å, where Sn had 4 S at 2.42 Å, and lies 0.6 Å off the site, and one S atom has moved 1.2 Å off its site, and two S have formed a bond of 2.13 Å. At a charge of +1, with one unpaired electron and 38% of the atoms' spin on two S, it has 4 S at 2.21 to 2.55 Å, where Sn had 4 S at 2.42 Å, and lies 0.6 Å off the site, and one S atom has moved 1.2 Å off its site, and two S have formed a bond of 2.10 Å."], "on_the_method": {"known_error": "This sort of defect wasn't checked systematically, but donors' levels deeper than 0.1 eV were 0.4 eV from measured ones on average, and anion vacancies' 0.2 eV."}}, "run_times": {"this_property": ["Our DFT code, r²SCAN DFPT permittivity and Born charges with their ground state (8 atoms, 128 k-points, 432-point k-mesh for the density and further k-points of its own for the field's response): 83 s on 16 vCPUs (AMD EPYC).", "Our DFT code, RPA@r²SCAN dielectric matrix at one q-point with its ground state (8 atoms, 4 k-points, 767 empty bands, 150 eV screening cutoff): 13 s on 16 vCPUs (AMD EPYC).", "Our DFT code, DD-RSH-CAM single point (8 atoms, 75 k-points): 39 s on 16 vCPUs (AMD EPYC).", "Our DFT code, DD-RSH-CAM's screened stand-in single point with band energies (8 atoms, 75 k-points, bands at 1 k-point): 77 s on 16 vCPUs (AMD EPYC).", "Our DFT code, r²SCAN single point (8 atoms, 4×4×4 k-mesh): 9 s on 4 vCPUs (AMD EPYC).", "Our DFT code, HSE06 single point with band energies (8 atoms, 75 k-points, bands at 1 k-point): 49 s on 16 vCPUs (AMD EPYC).", "Our DFT code, r²SCAN single point with band energies (8 atoms, 5×5×5 k-mesh, bands at 4 k-points): 9 s on 4 vCPUs (AMD EPYC).", "Our DFT code, r²SCAN DFPT Γ-point phonons, permittivity and Born charges with their ground state (8 atoms, 128 k-points, 432-point k-mesh for the density and further k-points of its own for the field's response): 92 s on 16 vCPUs (AMD EPYC).", "pydefect, finite-size charge corrections, 30 runs: 2 to 4 s each on 4 vCPUs, summing to 66 s.", "Its runs, timed or not, include those on the perfect crystal, and the semilocal search for the defect's structures."]}}